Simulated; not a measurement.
{"formula": "CsBrO3", "space_group": "R3m", "property": "dielectric response", "method": {"name": "r²SCAN perturbation theory, at 0 K", "program": "dft", "known_error": "In our tests against measurements, in r²SCAN, electronic permittivities of main-group and closed-shell compounds were typically 4% too high (65 crystals), and static ones under 20 were 4% off (85, mostly measured at room temperature)."}, "notes": ["The indices and the reflectance, at normal incidence, hold well below the gap and above the vibrations, and the polarisability is by Clausius and Mossotti's relation. A single permittivity is a mean over directions, and the single index and the reflectance follow from the mean electronic permittivity. The principal indices are listed lowest first, and the birefringence is their spread.", "Tensors have x along a and y in the plane of a and b, and a Born tensor is that of the atom at its site's listed position, with a row for each direction of the field.", "The listed frequencies are harmonic, at Γ and transverse, with each degenerate set given once. Stability away from Γ wasn't calculated.", "The static permittivity is for a cell that keeps its shape, so it leaves out any part from a piezoelectric strain.", "The remaining notes are on the crystal's structure and ground state.", "The gap in r²SCAN is typically 20 to 30% too narrow, by our tests."], "values": {"static_permittivity": 5.56, "electronic_permittivity": 2.72, "ionic_permittivity": 2.84, "refractive_index": 1.65, "principal_refractive_indices": [1.566, 1.688, 1.688], "birefringence": 0.122, "reflectance_below_the_gap": 0.06, "electronic_polarisability_Å3_per_formula_unit": 8.76, "static_permittivity_tensor": [[5.91, 0, 0], [0, 5.91, 0], [0, 0, 4.85]], "electronic_permittivity_tensor": [[2.85, 0, 0], [0, 2.85, 0], [0, 0, 2.45]], "born_charges_e": [{"site": "Cs", "mean": 1.34, "tensor": [[1.38, 0, 0], [0, 1.38, 0], [0, 0, 1.26]]}, {"site": "Br", "mean": 2.44, "tensor": [[2.98, 0, 0], [0, 2.98, 0], [0, 0, 1.35]]}, {"site": "O", "mean": -1.26, "tensor": [[-1.73, 0.47, 0.51], [0.47, -1.18, -0.29], [0.04, -0.02, -0.87]]}], "infrared_active_frequencies_cm-1": [75, 84, 142, 350, 414, 776, 802], "permittivity_that_each_adds": [0.69, 1.25, 0.38, 0.13, 0.1, 0.28, 0.01], "other_optical_frequencies_cm-1": [125], "highest_polar_longitudinal_frequency_cm-1": 832}, "measured": ["The measured refractive index is 1.601, for light polarised along c, on a powder (Swanson et al., NBS Circular 539, 1959).", "The measured refractive index is 1.684, for light polarised in the basal plane, on a powder (Swanson et al., NBS Circular 539, 1959).", "An index that is measured with visible or near-infrared light lies above its long-wavelength limit, and the more so the nearer the light is to the gap.", "Measured: refractive index 1.601 (hexagonal, at 589 nm, along c)."], "structure": {"cell": {"a": 6.514, "c": 8.23}, "sites": [["Cs", "3a", 0, 0, 0], ["Br", "3a", 0, 0, 0.468], ["O", "9b", 0.1344, 0.8656, 0.3848]], "relaxed_in": "r²SCAN", "starting_structure": "a calculated one from the Materials Project"}, "ground_state": {"method": "r²SCAN", "program": "dft", "energy_above_hull_meV_per_atom": 135, "magnetic_order": "none"}, "notes_on_the_results": {"notes": ["Of the 2.84 that the ions add to the mean permittivity, 1.25 comes from the vibration at 84 cm⁻¹ (kinetic energy 49% Cs, 33% Br and 18% O), 0.69 from that at 75 cm⁻¹ (49% Cs, 32% Br and 19% O) and 0.38 from that at 142 cm⁻¹ (95% O). The polar vibrations' mean frequency, weighted by what each adds and taken over inverse squares, is 94 cm⁻¹.", "The lowest optical vibration's kinetic energy is 49% Cs, 32% Br and 19% O, and the highest one's 89% O and 11% Br."]}, "run_times": {"this_property": ["r²SCAN DFPT Γ-point phonons, permittivity and Born charges with their ground state (5 atoms, 108 k-points, further k-points of its own for the field's response): 45 s on 4 vCPUs (Intel Xeon)."]}}